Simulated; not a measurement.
{"series": "Core levels after adsorption of the compounds MCl4 on bare Ge(100), with buckled dimers (p(2×2))", "what_changes": "the central atom M", "about": "These values are gathered from the members' own records, and the series may have further members that aren't given here. A pair of members is compared in the methods that have both. The methods disagree on it if two put it in opposite orders, each by more than any stated margin, and it's otherwise too close to tell if one is within that margin. Signs are counted likewise. A percentage is null where the mean size is within the margin. Agreement between methods doesn't show that they're right.", "quantities": [{"quantity": "shift of the named atom's line from the free molecule's, in eV", "methods_and_checks": ["Plane-wave PAW DFT in VASP 6.6.1, as the difference of total energies with and without a core hole, corrected on a surface for the hole's periodic images. Each functional takes the same structure, which r²SCAN+rVV10 in our DFT code relaxed, mostly from a learned potential's proposal. Each element's binding energies are tied to one measured line, so the functionals' agreement on their size shows little, and it's their changes between members that test them. The runs have a frozen core, and on our test molecules r²SCAN's 2p shifts of Al, Si, P and S were on average 6 to 7% larger than all-electron PySCF's, by up to 0.6 eV, and some metals' were off by as large a share or more. A small shift whose initial- and final-state parts nearly cancel can be off by a larger one. A member with unlike atoms of an element gives the sort that its note names. Unless the quantity names an element, that atom can be of another element from one member to the next, as the one that binds comes first. Outside metals each face has its own zero, its vacuum level, so a change of binding energy between faces includes that of their potentials, and spectra wouldn't show it as it stands. Members can differ in their site and coverage, and their own records have the known errors."], "members": [{"member": "TiCl4", "note": "2p3/2 of Ti in TiCl4, bonded to 4 Cl, and to Ge of the surface; counted from free TiCl4's Ti bonded to 4 Cl; its own record has a doubt; its sort is unchecked against measurements. Its energy was slow to settle, probably as electrons drifted into a level that the hole pulls down, so every functional's value may include some or all of that transfer.", "r²SCAN": -4.02, "HSE06": -4.21, "PBEsol": -3.87}, {"member": "ZrCl4", "note": "3d5/2 of Zr in ZrCl4, bonded to 4 Cl, and to Ge of the surface; counted from free ZrCl4's Zr bonded to 4 Cl; its own record has a doubt; its sort is unchecked against measurements. Its energy was slow to settle, probably as electrons drifted into a level that the hole pulls down, so every functional's value may include some or all of that transfer.", "r²SCAN": -3.13, "HSE06": -3.21, "PBEsol": -3.11}, {"member": "HfCl4", "note": "4f7/2 of Hf in HfCl4, bonded to 4 Cl, and to Ge of the surface; counted from free HfCl4's Hf bonded to 4 Cl; its own record has a doubt; its sort is unchecked against measurements. Its energy was slow to settle, probably as electrons drifted into a level that the hole pulls down, so every functional's value may include some or all of that transfer.", "r²SCAN": -2.81, "HSE06": -2.86, "PBEsol": -2.81}], "agreement": {"margin": 0.1, "all methods": {"on_each_member's_sign": {"agree": 3, "disagree": 0}, "on_each_pair's_order": {"agree": 3, "disagree": 0}}, "HSE06 against r²SCAN": {"on_each_member's_sign": {"agree": 3, "disagree": 0}, "on_each_pair's_order": {"agree": 3, "disagree": 0}, "mean_difference": -0.107, "mean_absolute_difference_as_percent_of_the_mean_size": 3.2, "mean_absolute_difference_in_changes_between_members_as_percent_of_their_mean_size": 11.6}, "PBEsol against r²SCAN": {"on_each_member's_sign": {"agree": 3, "disagree": 0}, "on_each_pair's_order": {"agree": 3, "disagree": 0}, "mean_difference": 0.0567, "mean_absolute_difference_as_percent_of_the_mean_size": 1.7, "mean_absolute_difference_in_changes_between_members_as_percent_of_their_mean_size": 12.4}}}, {"quantity": "Cl 2p3/2 binding energy from the clean face's vacuum level, in eV", "methods_and_checks": ["Plane-wave PAW DFT in VASP 6.6.1, as the difference of total energies with and without a core hole, corrected on a surface for the hole's periodic images. Each functional takes the same structure, which r²SCAN+rVV10 in our DFT code relaxed, mostly from a learned potential's proposal. Each element's binding energies are tied to one measured line, so the functionals' agreement on their size shows little, and it's their changes between members that test them. The runs have a frozen core, and on our test molecules r²SCAN's 2p shifts of Al, Si, P and S were on average 6 to 7% larger than all-electron PySCF's, by up to 0.6 eV, and some metals' were off by as large a share or more. A small shift whose initial- and final-state parts nearly cancel can be off by a larger one. A member with unlike atoms of an element gives the sort that its note names. Unless the quantity names an element, that atom can be of another element from one member to the next, as the one that binds comes first. Outside metals each face has its own zero, its vacuum level, so a change of binding energy between faces includes that of their potentials, and spectra wouldn't show it as it stands. Members can differ in their site and coverage, and their own records have the known errors."], "members": [{"member": "TiCl4", "note": "2p3/2 of Cl in TiCl4, bonded to Ti, and to Ge of the surface; its sort is unchecked against measurements", "r²SCAN": 203.81, "HSE06": 203.77, "PBEsol": 203.77}, {"member": "ZrCl4", "note": "2p3/2 of Cl in ZrCl4, bonded to Zr, and to Ge of the surface; its sort is unchecked against measurements", "r²SCAN": 204.01, "HSE06": 203.99, "PBEsol": 203.95}, {"member": "HfCl4", "note": "2p3/2 of Cl in HfCl4, bonded to Hf, and to Ge of the surface; its sort is unchecked against measurements", "r²SCAN": 204.09, "HSE06": 204.06, "PBEsol": 204.02}], "agreement": {"margin": 0.1, "all methods": {"on_each_member's_sign": {"agree": 3, "disagree": 0}, "on_each_pair's_order": {"agree": 2, "disagree": 0, "too_close_to_tell": 1}}, "HSE06 against r²SCAN": {"on_each_member's_sign": {"agree": 3, "disagree": 0}, "on_each_pair's_order": {"agree": 2, "disagree": 0, "too_close_to_tell": 1}, "mean_difference": -0.03, "mean_absolute_difference_as_percent_of_the_mean_size": 0.0, "mean_absolute_difference_in_changes_between_members_as_percent_of_their_mean_size": 7.1}, "PBEsol against r²SCAN": {"on_each_member's_sign": {"agree": 3, "disagree": 0}, "on_each_pair's_order": {"agree": 2, "disagree": 0, "too_close_to_tell": 1}, "mean_difference": -0.0567, "mean_absolute_difference_as_percent_of_the_mean_size": 0.0, "mean_absolute_difference_in_changes_between_members_as_percent_of_their_mean_size": 10.7}}}, {"quantity": "shift from the substrate's own line, of a surface atom that the species has changed, in eV", "methods_and_checks": ["Plane-wave PAW DFT in VASP 6.6.1, as the difference of total energies with and without a core hole, corrected on a surface for the hole's periodic images. Each functional takes the same structure, which r²SCAN+rVV10 in our DFT code relaxed, mostly from a learned potential's proposal. Each element's binding energies are tied to one measured line, so the functionals' agreement on their size shows little, and it's their changes between members that test them. The runs have a frozen core, and on our test molecules r²SCAN's 2p shifts of Al, Si, P and S were on average 6 to 7% larger than all-electron PySCF's, by up to 0.6 eV, and some metals' were off by as large a share or more. A small shift whose initial- and final-state parts nearly cancel can be off by a larger one. A member with unlike atoms of an element gives the sort that its note names. Unless the quantity names an element, that atom can be of another element from one member to the next, as the one that binds comes first. Outside metals each face has its own zero, its vacuum level, so a change of binding energy between faces includes that of their potentials, and spectra wouldn't show it as it stands. Members can differ in their site and coverage, and their own records have the known errors."], "members": [{"member": "TiCl4", "note": "3d5/2 of surface Ge bonded to 3 Ge, and to Cl of the species; its sort is unchecked against measurements", "r²SCAN": 0.44, "HSE06": 0.5, "PBEsol": 0.39}, {"member": "ZrCl4", "note": "3d5/2 of surface Ge bonded to 3 Ge, and to Cl of the species; its sort is unchecked against measurements", "r²SCAN": 0.46, "HSE06": 0.53, "PBEsol": 0.4}, {"member": "HfCl4", "note": "3d5/2 of surface Ge bonded to 3 Ge, and to Cl of the species; its sort is unchecked against measurements", "r²SCAN": 0.45, "HSE06": 0.53, "PBEsol": 0.39}], "agreement": {"margin": 0.1, "all methods": {"on_each_member's_sign": {"agree": 3, "disagree": 0}, "on_each_pair's_order": {"agree": 0, "disagree": 0, "too_close_to_tell": 3}}, "HSE06 against r²SCAN": {"on_each_member's_sign": {"agree": 3, "disagree": 0}, "on_each_pair's_order": {"agree": 0, "disagree": 0, "too_close_to_tell": 3}, "mean_difference": 0.07, "mean_absolute_difference_as_percent_of_the_mean_size": 15.6, "mean_absolute_difference_in_changes_between_members_as_percent_of_their_mean_size": null}, "PBEsol against r²SCAN": {"on_each_member's_sign": {"agree": 3, "disagree": 0}, "on_each_pair's_order": {"agree": 0, "disagree": 0, "too_close_to_tell": 3}, "mean_difference": -0.0567, "mean_absolute_difference_as_percent_of_the_mean_size": 12.6, "mean_absolute_difference_in_changes_between_members_as_percent_of_their_mean_size": null}}}]}